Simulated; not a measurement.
{"formula": "AlAs", "crystal": "AlAs", "space_group": "F-43m", "property": "how much a point defect lowers the lattice thermal conductivity", "of": {"defect": "Si on As's site", "site": "4c (0.25, 0.25, 0.25)", "charge": -1, "unpaired_electrons": 0, "guest's_distance_from_that_site_in_r²SCAN_Å": 0.0, "masses_amu": {"Si": 28.1, "As": 74.9}, "1e20_per_cm3_as_percent_of_the_atoms": 0.23}, "series": ["Defects on As's site in AlAs, at a charge of −1, as scatterers of heat", "Si on As's site in AlAs, at each charge, as a scatterer of heat", "Si on As's site in different crystals, at a charge of −1, as a scatterer of heat"], "method": {"programs": "VASP 6.6.1 for the forces, phono3py 4.13 for three-phonon scattering and the Boltzmann equation, FourPhonon 1.3 for four-phonon scattering, and our own scripts for the sum over the three lowest branches, isotope scattering (by Tamura's formula), relaxations, force constants and T-matrix", "steps": ["The defect's spin and starting structure were taken from a separate search of ours in VASP, among several structures. By that search's energies in r²SCAN, set against HSE06's band edges, this is its stable charge for Fermi levels from 0.57 to 2.09 eV above the valence-band top, in a gap of 2.09 eV.", "It was relaxed in r²SCAN in supercells of 64 and 216 sites, and from r²SCAN's structure in HSE06 and in PBEsol in 64, each at that method's own lattice constants, in a uniform background charge. Since one k-point can distort a defect in the small supercell, r²SCAN relaxed it there with 4 symmetric ones, and the force that one alone then leaves was taken out of the other two methods' relaxations. Its distances and stretching constants are given for the large supercell in r²SCAN, and for the small one in the other two.", "In each of those, force constants were calculated for the guest and its first neighbours, and for any far-moved or spin-bearing atoms and their neighbours, by moves of ±0.02 Å, with symmetry used for equivalent atoms. In r²SCAN's small supercell that was done for the nearest 17 atoms, out to about the second neighbours, and every method takes the outer ones' part from there. HSE06 and PBEsol take the change from the small supercell to the large one from r²SCAN. Further out, to about 11 Å, the change in the force constants comes from the defect's strain and the pure crystal's third-order constants.", "Each phonon's rate of scattering is the T-matrix's, which holds to all orders for one defect in an endless crystal (after Mingo and others, 2010). It's averaged over the defect's orientations, multiplied by the concentration, and added to the phonon's other rates. A rate that is given for a frequency is a weighted mean over the phonons within about 12% of it, each scaled to it as the fourth power (or within about 20% and as the square, for the pure crystal's). So near a sharp resonance it can be far from the rate at that very frequency. Mass and bonds interfere, so their separate parts don't add up to the whole. A resonance here is a frequency at which one scattering channel's phase shift rises through an odd multiple of π/2, where that channel scatters as strongly as it can. It may be sharp or very broad, and is counted only if the shift goes on by at least 0.1π before it falls back. The shifts are found with the crystal's spectrum smoothed over about 0.2% of its highest frequency, so a resonance that needs a sharper feature of that spectrum, such as a flat band's edge, isn't counted. In 200 tests on coarser grids of frequencies and wavevectors, 96% gave the same result within 3%. In the others the lowest resonance moved by up to 60%, or was found on only one grid.", "The pure crystal was relaxed in each method, at 0 K and with no thermal expansion. HSE06's was relaxed in r²SCAN with the hybrid's change in the forces and stress added, as found in a supercell of 64 atoms.", "Its harmonic force constants come from moving each atom by ±0.02 Å, in r²SCAN in a supercell of 216 atoms. HSE06's and PBEsol's are those, plus the method's own difference from r²SCAN in 64 atoms. Each supercell has one k-point, away from Γ, and a cutoff of 420 eV. The dipoles' long-range part has VASP's Born charges in PBEsol, and the electronic permittivity in r²SCAN from our DFT code. It's multiplied by 0.99 in HSE06 and 0.89 in PBEsol, as fitted to their distant force constants.", "Its third- and fourth-order constants were fitted to the forces in small, randomly shaken supercells, in r²SCAN and in PBEsol. HSE06 has no fit of its own. It takes r²SCAN's, with the third order multiplied by 1.01, the ratio of the two methods' cubic forces in one shaken supercell.", "The conductivity is the lattice's alone, with three-phonon, four-phonon and natural isotope scattering, and is a mean over directions unless one is named. Relaxation times were summed over a mesh of 29,791 wavevectors, except in the three lowest branches, which our own script summed over 6,000 distinct ones that crowd towards Γ. There the three- and four-phonon rates are interpolated, with the three-phonon ones near Γ calculated on meshes two and four times as fine. For longer waves than were calculated, both are taken to fall as the square of the frequency. What the full solution of the Boltzmann equation adds to the relaxation times' result was taken from a mesh of 9,261 wavevectors, and the tunnelling between branches was added."], "known_error": "This method missed our pass mark against measurements at 300 K. For 11 impurities that give few free carriers, r²SCAN's added thermal resistivity is typically off by a factor of 1.6, either way, where the mark was 1.5. The worst three are off by 2.5 to 3, and the conductivity itself typically by 22%. Of 21 pairs of their samples that differ clearly, 15 are in the right order. A twelfth impurity gave no result. It's much worse for dopants that give free carriers. For five in Si, 3C-SiC and GaN, the measured added resistivity is typically four times r²SCAN's, and can be far more, probably because the carriers' own scattering is left out. So these values aren't those of a crystal with that many free carriers. The change in the force constants is cut off beyond the nearest atoms, in every method alike. Against r²SCAN's own forces for a frozen sound wave, on ten dopants, that put the bonds' part of the scattering off by about 10% in the middle of the acoustic band, and by a typical factor of 1.5 (2.7 at worst) at the lowest frequencies tested, either way. Against published calculations of 12 defects, r²SCAN's added resistivity is within 40% for nine. For three shallow dopants it's about two to four times smaller than theirs, which we haven't explained."}, "results": {"r²SCAN": {"mean_conductivity_at_300_K_without_free_carriers_W_per_m_K": {"pure": 99.9, "1e17 per cm³": 99.9, "1e18 per cm³": 99.1, "1e19 per cm³": 92.8, "1e20 per cm³": 64.9, "1e21 per cm³": 27.0}, "defects_per_cm3_that_lower_it_by": {"a tenth": 1.5e+19, "half": 2.3e+20}, "with_1e20_defects_per_cm3": {"fall_at_300_K_percent": 35, "added_thermal_resistivity_at_300_K_m_K_per_kW": 5.4, "conductivity_at_300_K_with_part_of_the_scattering_W_per_m_K": {"the change of mass alone": 64.8, "the change of the bonds alone": 83.4}, "other_conductivities_W_per_m_K": {"at 200 K": {"pure": 173, "with_defects": 94.9}, "at 400 K": {"pure": 68.4, "with_defects": 49.2}, "at 600 K": {"pure": 39.9, "with_defects": 32.3}, "with boundaries that limit free paths to 20 nm, at 300 K": {"pure": 9.52, "with_defects": 8.43}, "with boundaries that limit free paths to 100 nm, at 300 K": {"pure": 27.6, "with_defects": 21.2}, "with boundaries that limit free paths to 1000 nm, at 300 K": {"pure": 68.7, "with_defects": 44.8}}, "below_which_half_of_the_heat_is_carried_by_relaxation_times_at_300_K": {"frequency_THz": {"pure": 2.5}, "free_path_nm": {"pure": 350}}, "mean_scattering_rates_of_phonons_at_300_K_per_ns": {"0.5 THz": {"by_the_defects": 0.0073, "by_their_mass_alone": 0.006, "by_their_bonds_alone": 0.0014, "in_the_pure_crystal": 1.0}, "1 THz": {"by_the_defects": 0.12, "by_their_mass_alone": 0.099, "by_their_bonds_alone": 0.024, "in_the_pure_crystal": 3.3}, "1.5 THz": {"by_the_defects": 0.63, "by_their_mass_alone": 0.54, "by_their_bonds_alone": 0.13, "in_the_pure_crystal": 4.8}, "2 THz": {"by_the_defects": 2.1, "by_their_mass_alone": 1.9, "by_their_bonds_alone": 0.61, "in_the_pure_crystal": 7.1}, "3 THz": {"by_the_defects": 15, "by_their_mass_alone": 15, "by_their_bonds_alone": 13, "in_the_pure_crystal": 18}, "4 THz": {"by_the_defects": 28, "by_their_mass_alone": 44, "by_their_bonds_alone": 10, "in_the_pure_crystal": 54}}}, "lowest_resonance": "none up to 4.5 THz, below which over 90% of the pure crystal's heat is carried", "the_guest's_neighbours": [{"to": "4 Al", "distance_Å": 2.4, "stretching_constant_eV_per_Å2": 7.5}], "As's_neighbours_in_the_pure_crystal": [{"to": "4 Al", "distance_Å": 2.46, "stretching_constant_eV_per_Å2": 5.8}], "principal_stiffnesses_against_moving_that_atom_alone_eV_per_Å2": {"Si": [12.5, 12.5, 12.5], "As in the pure crystal": [11.1, 11.1, 11.1]}}, "HSE06": {"mean_conductivity_at_300_K_without_free_carriers_W_per_m_K": {"pure": 99.6, "1e17 per cm³": 99.5, "1e18 per cm³": 98.8, "1e19 per cm³": 92.7, "1e20 per cm³": 64.9, "1e21 per cm³": 26.6}, "defects_per_cm3_that_lower_it_by": {"a tenth": 1.5e+19, "half": 2.3e+20}, "with_1e20_defects_per_cm3": {"fall_at_300_K_percent": 35, "added_thermal_resistivity_at_300_K_m_K_per_kW": 5.4, "conductivity_at_300_K_with_part_of_the_scattering_W_per_m_K": {"the change of mass alone": 65.0, "the change of the bonds alone": 83.3}, "other_conductivities_W_per_m_K": {"at 200 K": {"pure": 173, "with_defects": 94.9}, "at 400 K": {"pure": 68.3, "with_defects": 49.2}, "at 600 K": {"pure": 40.2, "with_defects": 32.5}, "with boundaries that limit free paths to 20 nm, at 300 K": {"pure": 9.58, "with_defects": 8.43}, "with boundaries that limit free paths to 100 nm, at 300 K": {"pure": 27.6, "with_defects": 21.1}, "with boundaries that limit free paths to 1000 nm, at 300 K": {"pure": 68.2, "with_defects": 44.5}}, "below_which_half_of_the_heat_is_carried_by_relaxation_times_at_300_K": {"frequency_THz": {"pure": 2.5}, "free_path_nm": {"pure": 360}}, "mean_scattering_rates_of_phonons_at_300_K_per_ns": {"0.5 THz": {"by_the_defects": 0.0074, "by_their_mass_alone": 0.006, "by_their_bonds_alone": 0.0014, "in_the_pure_crystal": 1.1}, "1 THz": {"by_the_defects": 0.12, "by_their_mass_alone": 0.1, "by_their_bonds_alone": 0.025, "in_the_pure_crystal": 3.3}, "1.5 THz": {"by_the_defects": 0.64, "by_their_mass_alone": 0.54, "by_their_bonds_alone": 0.14, "in_the_pure_crystal": 4.5}, "2 THz": {"by_the_defects": 2.2, "by_their_mass_alone": 2.0, "by_their_bonds_alone": 0.68, "in_the_pure_crystal": 7.2}, "3 THz": {"by_the_defects": 17, "by_their_mass_alone": 16, "by_their_bonds_alone": 15, "in_the_pure_crystal": 19}, "4 THz": {"by_the_defects": 29, "by_their_mass_alone": 45, "by_their_bonds_alone": 11, "in_the_pure_crystal": 46}}}, "lowest_resonance": "none up to 4.5 THz, below which over 90% of the pure crystal's heat is carried", "the_guest's_neighbours": [{"to": "4 Al", "distance_Å": 2.4, "stretching_constant_eV_per_Å2": 7.6}], "As's_neighbours_in_the_pure_crystal": [{"to": "4 Al", "distance_Å": 2.46, "stretching_constant_eV_per_Å2": 5.9}], "principal_stiffnesses_against_moving_that_atom_alone_eV_per_Å2": {"Si": [12.6, 12.6, 12.6], "As in the pure crystal": [11.3, 11.3, 11.3]}}, "PBEsol": {"mean_conductivity_at_300_K_without_free_carriers_W_per_m_K": {"pure": 70.6, "1e17 per cm³": 70.6, "1e18 per cm³": 70.3, "1e19 per cm³": 67.2, "1e20 per cm³": 51.3, "1e21 per cm³": 22.9}, "defects_per_cm3_that_lower_it_by": {"a tenth": 2.4e+19, "half": 3.5e+20}, "with_1e20_defects_per_cm3": {"fall_at_300_K_percent": 27, "added_thermal_resistivity_at_300_K_m_K_per_kW": 5.4, "conductivity_at_300_K_with_part_of_the_scattering_W_per_m_K": {"the change of mass alone": 51.6, "the change of the bonds alone": 61.1}, "other_conductivities_W_per_m_K": {"at 200 K": {"pure": 122, "with_defects": 77.1}, "at 400 K": {"pure": 48.3, "with_defects": 37.9}, "at 600 K": {"pure": 28.2, "with_defects": 24.2}, "with boundaries that limit free paths to 20 nm, at 300 K": {"pure": 8.2, "with_defects": 7.31}, "with boundaries that limit free paths to 100 nm, at 300 K": {"pure": 21.5, "with_defects": 17.1}, "with boundaries that limit free paths to 1000 nm, at 300 K": {"pure": 47.8, "with_defects": 34.4}}, "below_which_half_of_the_heat_is_carried_by_relaxation_times_at_300_K": {"frequency_THz": {"pure": 2.1}, "free_path_nm": {"pure": 310}}, "mean_scattering_rates_of_phonons_at_300_K_per_ns": {"0.5 THz": {"by_the_defects": 0.01, "by_their_mass_alone": 0.0076, "by_their_bonds_alone": 0.0026, "in_the_pure_crystal": 1.4}, "1 THz": {"by_the_defects": 0.17, "by_their_mass_alone": 0.13, "by_their_bonds_alone": 0.047, "in_the_pure_crystal": 3.4}, "1.5 THz": {"by_the_defects": 0.92, "by_their_mass_alone": 0.72, "by_their_bonds_alone": 0.29, "in_the_pure_crystal": 5.1}, "2 THz": {"by_the_defects": 3.7, "by_their_mass_alone": 3.1, "by_their_bonds_alone": 3.1, "in_the_pure_crystal": 14}, "3 THz": {"by_the_defects": 22, "by_their_mass_alone": 28, "by_their_bonds_alone": 19, "in_the_pure_crystal": 35}, "4 THz": {"by_the_defects": 32, "by_their_mass_alone": 69, "by_their_bonds_alone": 16, "in_the_pure_crystal": 43}}}, "lowest_resonance": "none up to 4.4 THz, below which over 90% of the pure crystal's heat is carried", "the_guest's_neighbours": [{"to": "4 Al", "distance_Å": 2.4, "stretching_constant_eV_per_Å2": 7.3}], "As's_neighbours_in_the_pure_crystal": [{"to": "4 Al", "distance_Å": 2.46, "stretching_constant_eV_per_Å2": 5.8}], "principal_stiffnesses_against_moving_that_atom_alone_eV_per_Å2": {"Si": [11.8, 11.8, 11.8], "As in the pure crystal": [10.4, 10.4, 10.4]}}}, "agreement": "At 300 K, 1e20 of these defects per cm³ lower the mean conductivity by 35% in r²SCAN, 35% in HSE06 and 27% in PBEsol. So the methods agree closely on the added resistivity, whose largest value is 1.01 times the smallest. Beside that of the As that it replaces, the guest's mean stiffness is 13% higher in r²SCAN, 12% higher in HSE06 and 13% higher in PBEsol. In every method the change of mass alone scatters more than that of the bonds. None of them has a resonance in the range that was searched.", "structure": {"host": {"cell_in_Å": {"r²SCAN": {"a": 5.677}, "HSE06": {"a": 5.676}, "PBEsol": {"a": 5.682}}, "sites_in_r²SCAN": [["Al", "4a", 0.0, 0.0, 0.0], ["As", "4c", 0.25, 0.25, 0.25]], "starting_structure": "a measured one from the Crystallography Open Database"}, "the_guest's_place_in_r²SCAN_as_fractions_of_the_cell": [0.25, 0.25, 0.25], "nearby_atoms_in_r²SCAN_in_Å_from_the_guest_with_x_along_a_and_y_in_the_plane_of_a_and_b": [["Si", 0.0, 0.0, 0.0], ["Al", -1.38, -1.38, -1.39], ["Al", 1.39, 1.39, -1.39], ["Al", 1.39, -1.38, 1.38], ["Al", -1.38, 1.39, 1.38], ["As", 2.84, 2.84, -0.01], ["As", -2.84, -2.84, -0.01], ["As", -2.84, -0.01, -2.85], ["As", 0.01, 2.84, -2.84], ["As", 2.85, -0.01, 2.84], ["As", 0.01, -2.84, 2.84], ["As", 2.85, -2.84, 0.01], ["As", -0.01, -2.84, -2.85], ["As", 2.84, 0.01, -2.84], ["As", -2.84, 2.85, 0.01], ["As", -2.84, 0.01, 2.84], ["As", -0.01, 2.85, 2.84]]}, "notes": {"on all the methods": ["These values are for this defect alone, spread at random, with no clusters or precipitates. The higher concentrations may be far more than the crystal can dissolve.", "A charged defect comes with free carriers or with other defects that balance its charge, and their own scattering is left out, as is any heat that carriers conduct. For a shallow dopant, the free carriers can scatter more than the dopant does.", "The charge's pull on the ions is included only within the supercell. In 16 tests in r²SCAN, carrying it on to 11 Å by Coulomb's law typically raised the added resistivity by about 10% (from −4 to +21%), so it's probably a little low here, unless other charges screen that pull. The rates at the lowest frequencies typically rose by half, and at most nearly threefold, while some others fell. In 56 more tests it moved the lowest resonance by over 10% in about a tenth, and at most by a factor of two.", "Spin–orbit coupling is left out.", "In r²SCAN, the added resistivity at 1e20 per cm³ changes by 0.67% without the finest mesh of wavevectors, by relaxation times, and by 1.7% if the second neighbours' own force constants come from the strain alone.", "The pure crystal's own force constants and scattering rates were calculated once beforehand, in 100 core-hours, which the runs below leave out.", "VASP prints its BRMIX warning once in a charged cell's first, rough run, since that starts from neutral atoms' density. That one is harmless."]}, "run_times": ["r²SCAN relaxation in VASP, 2 runs (64 to 216 atoms): 258 to 2,132 s each on 32 vCPUs (AMD EPYC, Intel Xeon).", "r²SCAN relaxation in VASP (64 atoms): 71 s on 16 vCPUs (AMD EPYC).", "r²SCAN force constants in VASP (64 atoms): 602 s on 16 vCPUs (AMD EPYC).", "the change in the force constants, and the supercell's stability, 4 runs: 2 to 3 s each on 4 vCPUs (AMD EPYC, Intel Xeon).", "r²SCAN force constants in VASP, 2 runs (216 atoms): 1,379 to 1,950 s each on 32 vCPUs (Intel Xeon).", "the T-matrix, and the Boltzmann equation in phono3py, 3 runs: 272 to 378 s each on 16 vCPUs (AMD EPYC, Intel Xeon).", "the scattering's phase shifts, for any resonances, 3 runs: 73 to 78 s each on 16 vCPUs (Intel Xeon).", "HSE06 relaxation in VASP (64 atoms): 302 s on 16 vCPUs (AMD EPYC).", "HSE06 force constants in VASP (64 atoms): 860 s on 16 vCPUs (AMD EPYC).", "PBEsol relaxation in VASP (64 atoms): 47 s on 16 vCPUs (AMD EPYC).", "PBEsol force constants in VASP (64 atoms): 120 s on 16 vCPUs (AMD EPYC)."]}